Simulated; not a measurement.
{"defect": "a vacancy of O", "passivant": "2 N in place of 2 O beside it", "place": "0.5 Å into the amorphous La₂O₃ from interface 1, amorphous La₂O₃ under amorphous SiO₂", "stack": "amorphous La₂O₃ on amorphous SiO₂", "series": ["the passivants of one O vacancy (at O64, a vacancy of O) in a stack of amorphous La₂O₃ on amorphous SiO₂, by the passivant"], "model": "The clean cell has 195 atoms and is 11.0 × 11.0 Å in the plane. It repeats 13 Å of amorphous La₂O₃ and 13 Å of amorphous SiO₂, with no vacuum. The periodic stack has 13 Å of amorphous La₂O₃ and 13 Å of amorphous SiO₂, with two abrupt interfaces and no hydrogen. Both glasses were melted and quenched together, with walls to keep their cations from mixing, on the learned potential NEP89, and then annealed on the learned potential PET-MAD, while a restraint kept the layers from polarising along the normal. This one was chosen from 8 that r²SCAN relaxed, by their energies, gaps, built-in fields and odd coordinations. r²SCAN aged it by keeping whichever of 280 local disturbances lowered it, and relaxed its atoms and its period at a fixed area. It is one model of many possible local structures.", "method": "Plane-wave PAW DFT in our DFT code, with waves that fade out about a cutoff of 510 eV and end at 561, the one k-point (¼, ¼, ¼) and 0.01 eV of Gaussian smearing. The meta-GGA r²SCAN and the screened hybrid HSE06 each relaxed all the atoms, at a fixed lattice. The learned potential PET-MAD, which knows no charge, relaxed 44 starts of the bare defect and 62 with the passivant, and proposed their forms. Rough neutral single points, and then the relaxed states' orbitals, suggested which charges could be stable with the Fermi level between about -1.6 and 5.4 eV on HSE06's scale below. No charge past ±4 was tried, nor past ±2 in a cell that differs from the clean one only by an O atom or an added H. r²SCAN relaxed the likeliest forms, and any that were built by rule, with the charge +2, +1, 0, −1 or −2 when bare and +4, +3, +2, +1, 0, −1, −2, −3 or −4 with the passivant. In each charge that the bare defect or the passivated one held, it also relaxed any new form among the lowest two that another learned potential found from those forms and 32 or more distortions. For the bare and the passivated defect that search had two rounds, whose starts and forms are counted together, repeats included. The second had more and other distortions, and handed up to twice as many forms to r²SCAN. HSE06 relaxed the lowest of them, and further starts. Each charge's lowest state was then solved again with a free spin and a search for lower electronic states. A charge counts only if it stays at the defect, and its periodic images are removed by this study's own solution of Komsa and Pasquarello's model for layered dielectrics. The single points are only of the charges that HSE06 holds. So small a cell can't show a shallow level. A layer's band edges are calculated apart, in the same functional on a k-mesh, and lined up by the potential at its inner atoms. They are the bulk material's, and lack a thin layer's confinement, though a monolayer's are those of the lone sheet. A crystal's have r²SCAN's shift from spin–orbit coupling, which nothing else has, and a glass's lie in the tails of its bands. No energy has vibrations or temperature.", "known_errors": "Against 10 measured activation energies of H₂'s reaction with dangling bonds and of the H's loss, with zero-point terms, HSE06 was 0.35 eV off on average (16% of their size). That missed our marks, but beat predicting no change between like cases. The others' mean misses were: HISS 0.36 eV (17%), r²SCAN 0.39 eV (18%). At the Si and Ge of a channel, its barriers counted from H₂ in the gas were on average 0.33 eV too low (21%), and its energies to free an H atom 0.48 eV too high (18%). Some of the measured barriers count from H₂ dissolved in the oxide, which could move that first error by 0.1 eV (6%) either way. Those are all in Si, SiGe, SiC or SiO₂, and no other material's, passivant's or step's energy was checked. r²SCAN's anharmonic X–H stretches were on average 2.6% from 12 measured ones, some of them on free surfaces. That failed our check, as it did no better between like cases than predicting no change. Against 10 measured levels of dangling bonds at Si and SiC under SiO₂, HSE06 was 0.58 eV off on average (28% of the gap). That failed our check, as it did no better between like cases than predicting no change. On Si its +1/0 levels were on average 0.31 eV too low (28%), and its 0/−1 levels 0.13 eV too high (12%). On SiC those of a C adatom over a second-layer C, which may not be the measured centre, were 2.01 eV too high (62%). Against 46 measured levels of main-group defects in bulk crystals, placed in the middle of such stacks' channels, HSE06 gave a value for 43, and was 0.13 eV off on average (7% of the gap). That missed our marks, but beat predicting no change between like cases. Against 24 measured levels of transition metals placed likewise, HSE06 was 0.18 eV off on average (13% of the gap). That passed our check. Against 9 measured levels in insulators, which are less surely assigned, HSE06 gave a value for 7, and was 0.54 eV off on average (8% of the insulator's calculated gap), mostly too low. That missed our marks, but beat predicting no change between like cases. Against 36 measured valence offsets at insulators, HSE06 was 0.73 eV off on average (36% of their size), mostly too low. That missed our marks, but beat predicting no change between like cases. HSE06's isotropic hyperfine couplings were a median of 22% from 9 measured ones. That missed our marks, but beat predicting no change between like cases. A 4×4 k-mesh moved r²SCAN's formation energies of seven defects by up to 0.03 eV (about 1%) in a stack on Si that is 12 Å wide, and a Si vacancy's by 0.18 eV (about 5%) in one of 11 Å. The search for forms had one round unless the method says two, and it can miss a lower one, above all in a glass. After one round, a harder search put some charge over 0.1 eV lower in r²SCAN in 18 of 70 random defects, by 0.55 eV on average (19% of those formation energies) and up to 1.3. After two, a third round did so in 8 of 50 others, by 0.47 eV on average (23% of those formation energies) and up to 1.0. A state with fewer than two unpaired electrons had our DFT code's light search for lower electronic states, and its standard one lowered none of 180 such states. In 139 defects, VASP's r²SCAN levels on the same structures differed by 0.02 eV on average (0.8% of the first layer's HSE06 gap). In 73 cases drawn at random, a wider search from another seed found a passivated form over 0.1 eV lower in r²SCAN for 21, by up to 3.44 eV (74% of its binding energy). In 69 cases, VASP's r²SCAN binding energy on the same structures differed by 0.03 eV on average (0.5%).", "notes": ["Bare: In r²SCAN charge +2 lies 3.99 eV lower, by its relaxation alone, once the defect has moved to a site nearby, which isn't counted here.", "Bare: In charge 0 the atoms ended in different forms in HSE06 and r²SCAN, so part of their difference is one of structure.", "Bare: No vacancy was annealed. An ionic glass can close up around an ionised one, so charge +2 may reach lower forms, which would raise its levels. In two bulk cells of amorphous IGZO, anneals gained 0.5 to 0.9 eV, though much of that may have been the glass's own ageing.", "Bare: A level within about 1 eV of an edge of amorphous La₂O₃ may be that of a carrier which the glass traps by itself, beside the defect.", "With the passivant: In charge +2 and 0 the atoms ended in different forms in HSE06 and r²SCAN, so part of their difference is one of structure.", "With the passivant: The defect may have further levels in its own layer's wider gap, since a charge whose orbital lies in the bands of amorphous La₂O₃ can't be kept on it here.", "Bare: In HSE06's charge +2 and +1 the atoms that have moved or rebonded reach nearly or right across the cell, so that form may need its own periodic images."], "conventions": "Edges, levels and orbitals count from each functional's own valence edge of amorphous La₂O₃, where that layer comes nearest to the bare defect. A built-in field makes that edge vary with depth, which moves any energy that changes the charge. A binding energy is what it takes to remove the passivant, and a reaction energy is negative where passivation gives energy off. An energy at an edge or at mid-gap has the Fermi level there in amorphous La₂O₃, and each defect in its lowest held charge. Atoms keep their numbers in the clean stack, added ones follow those, and z runs across the layers. Each near atom is at its periodic image nearest the defect, so a bond may cross the cell's edge. An IAO charge is an atom's charge in our DFT code's intrinsic atomic orbitals.", "band_edges_eV": {"HSE06": {"amorphous La₂O₃": {"valence": 0.0, "conduction": 4.72}, "amorphous SiO₂": {"valence": -2.06, "conduction": 5.41}}, "r²SCAN": {"amorphous La₂O₃": {"valence": 0.0, "conduction": 3.73}, "amorphous SiO₂": {"valence": -1.85, "conduction": 4.51}}}, "reaction_energy_at_mid-gap_eV": {"exchanging atoms with N₂ molecules and O₂ molecules": {"r²SCAN": 6.18}}, "effect on the gap of amorphous La₂O₃": {"bare, it has a deep level in the gap; with the passivant, it has a deep level in the gap, apart from carriers that the stack's own atoms trap beside it": ["HSE06", "HISS", "TASK", "r²SCAN"]}, "lowest_held_charges_as_the_Fermi_level_rises_through_that_gap": {"passivated": {"HSE06": ["+3 (with carriers in a trap beside the site)", "+2 (with carriers in a trap beside the site)", "0", "−1", "−2"], "r²SCAN": ["+2 (with carriers in a trap beside the site)", "0", "−1", "−2"]}}, "charge_transition_levels_eV": {"bare": {"+1/0": {"HSE06": 2.14, "r²SCAN": 1.59}}, "passivated": {"+2/+1, which are never the lowest together in HSE06, with carriers in a trap beside the site": {"HSE06": 1.76, "r²SCAN": 0.83}, "+1/0, which are never the lowest together in HSE06, with carriers in a trap beside the site": {"HSE06": 0.9, "r²SCAN": 0.38}, "0/−1": {"HSE06": 3.57, "r²SCAN": 2.78}, "−1/−2": {"HSE06": 3.7, "r²SCAN": 3.08}}}, "agreement_of_the_functionals": {"all_give_the_reaction_with_the_elements_one_sign": true}, "bare_at_mid-gap_in_HSE06": [{"charge": "0", "net_spin_moment_mu_B": 0, "atoms": [{"atom": "Si107", "bonds_angstrom": {"O38": 1.682, "O185": 1.693, "O180": 1.702, "La1": 3.331}, "bond_angles_degrees": [93.0, 94.9, 99.3, 110.6, 120.2, 136.1], "iao_charge": 1.02, "iao_charge_in_the_clean_stack": 1.77}, {"atom": "La1", "bonds_angstrom": {"O126": 2.206, "O167": 2.315, "O70": 2.371, "O157": 2.556, "O84": 2.778, "Si107": 3.331}, "iao_charge": 0.97, "iao_charge_in_the_clean_stack": 1.08}, {"atom": "La34", "bonds_angstrom": {"O89": 2.226, "O190": 2.421, "O62": 2.459, "O63": 2.511, "O45": 2.544, "O126": 2.92}, "iao_charge": 1.14, "iao_charge_in_the_clean_stack": 1.2}, {"atom": "La8", "bonds_angstrom": {"O132": 2.29, "O153": 2.316, "O66": 2.372, "O178": 2.464, "O81": 2.744, "O56": 2.755}, "iao_charge": 1.09, "iao_charge_in_the_clean_stack": 1.1}, {"atom": "O168", "bonds_angstrom": {"La12": 2.325, "La3": 2.566, "La19": 2.602, "La11": 2.673}, "bond_angles_degrees": [91.0, 92.7, 101.6, 107.3, 118.9, 137.1], "iao_charge": -0.78, "iao_charge_in_the_clean_stack": -0.77}, {"atom": "O195", "bonds_angstrom": {"La16": 2.285, "La22": 2.346, "La3": 2.35}, "bond_angles_degrees": [102.2, 112.0, 145.6], "iao_charge": -0.71, "iao_charge_in_the_clean_stack": -0.72}, {"atom": "La10", "bonds_angstrom": {"O87": 2.26, "O56": 2.333, "O86": 2.372, "O75": 2.404, "O178": 2.574, "O81": 2.737}, "iao_charge": 1.07, "iao_charge_in_the_clean_stack": 1.1}, {"atom": "La16", "bonds_angstrom": {"O195": 2.285, "O76": 2.305, "O55": 2.423, "O137": 2.472, "O47": 2.482}, "iao_charge": 1.09, "iao_charge_in_the_clean_stack": 1.1}], "distances_across_the_defect_angstrom": {"Si107–La1": 3.33, "La1–La34": 4.04, "Si107–La34": 4.05}, "new_bonds_angstrom": {"La1–Si107": 3.33, "La8–O81": 2.74, "La19–O168": 2.6, "La34–O62": 2.46}, "broken_bonds_angstrom": {"La8–O168": 3.4, "La8–O195": 3.46, "La10–O195": 3.72, "La16–O87": 3.4, "La19–O177": 3.25, "La24–O62": 3.25}, "largest_move_of_a_host_atom_angstrom": {"within 5 Å": 0.53, "beyond": 0.45}, "localised_orbitals": [{"eV": 1.1, "spin": "both", "filling": 1.0, "share_on_the_near_atoms": 0.94, "largest_shares": {"Si107": 0.53, "La1": 0.09, "O185": 0.09, "O38": 0.08}}], "included_correction_for_periodic_images_eV": 0.0}], "passivated_in_HSE06": [{"charge": "+3", "net_spin_moment_mu_B": 1, "atoms": [{"atom": "N196", "bonds_angstrom": {"Si107": 1.601, "Si102": 1.711}, "bond_angles_degrees": [144.8], "iao_charge": -1.06}, {"atom": "N197", "bonds_angstrom": {"Si107": 1.655, "Si94": 1.76, "La5": 2.93}, "bond_angles_degrees": [92.3, 105.2, 126.9], "iao_charge": -0.84}, {"atom": "Si107", "bonds_angstrom": {"O185": 1.6, "N196": 1.601, "N197": 1.655}, "bond_angles_degrees": [114.5, 116.0, 127.5], "iao_charge": 1.58, "iao_charge_in_the_clean_stack": 1.77}, {"atom": "La1", "bonds_angstrom": {"O70": 2.13, "O167": 2.292, "O157": 2.453, "O126": 2.576, "O84": 2.697}, "iao_charge": 1.14, "iao_charge_in_the_clean_stack": 1.08}, {"atom": "La34", "bonds_angstrom": {"O62": 2.357, "O190": 2.358, "O63": 2.377, "O89": 2.469, "O45": 2.541}, "iao_charge": 1.17, "iao_charge_in_the_clean_stack": 1.2}, {"atom": "La6", "bonds_angstrom": {"O76": 2.349, "O188": 2.384, "O53": 2.421, "O154": 2.457, "O39": 2.494, "O176": 2.912, "O138": 3.139}, "iao_charge": 1.27, "iao_charge_in_the_clean_stack": 1.23}, {"atom": "O137", "bonds_angstrom": {"La29": 2.357, "La16": 2.371, "La22": 2.556}, "bond_angles_degrees": [90.8, 98.2, 147.8], "iao_charge": -0.76, "iao_charge_in_the_clean_stack": -0.79}, {"atom": "La8", "bonds_angstrom": {"O132": 2.278, "O66": 2.332, "O153": 2.353, "O178": 2.547, "O56": 2.741, "O81": 2.763, "O195": 3.085}, "iao_charge": 1.11, "iao_charge_in_the_clean_stack": 1.1}], "distances_across_the_defect_angstrom": {"La1–La34": 4.05, "Si107–La1": 4.18, "Si107–La34": 4.61}, "new_bonds_angstrom": {"La5–N197": 2.93, "La6–O176": 2.91, "La8–O81": 2.76, "La19–O168": 2.59, "La20–O73": 2.5, "La31–O89": 2.77, "La34–O62": 2.36, "O89–O126": 1.46, "Si94–N197": 1.76, "Si102–N196": 1.71, "Si107–N196": 1.6}, "broken_bonds_angstrom": {"La6–O137": 3.23, "La8–O168": 3.34, "La10–O195": 3.48, "La19–O177": 3.24, "La24–O62": 3.19}, "largest_move_of_a_host_atom_angstrom": {"within 5 Å": 1.04, "beyond": 0.46}, "hirshfeld_spins": {"N197": 0.58, "N196": 0.2}, "hyperfine_couplings_MHz": [{"atom": "N197", "isotope": "N-14", "isotropic": 19.2, "principal_values": [-13.3, -12.3, 83.4]}, {"atom": "Si107", "isotope": "Si-29", "isotropic": 53.4, "principal_values": [50.5, 52.5, 57.0]}, {"atom": "N196", "isotope": "N-14", "isotropic": 14.5, "principal_values": [2.2, 2.9, 38.2]}, {"atom": "Si94", "isotope": "Si-29", "isotropic": 22.4, "principal_values": [21.4, 22.4, 23.3]}], "localised_orbitals": [{"eV": 0.73, "spin": "down", "filling": 0.0, "share_on_the_near_atoms": 0.98, "largest_shares": {"N197": 0.56, "N196": 0.2}}, {"eV": 4.2, "spin": "up", "filling": 0.0, "share_on_the_near_atoms": 0.77, "largest_shares": {"Si107": 0.21, "La1": 0.12, "N196": 0.09, "O185": 0.08}}, {"eV": 4.23, "spin": "down", "filling": 0.0, "share_on_the_near_atoms": 0.76, "largest_shares": {"Si107": 0.19, "La1": 0.13, "N196": 0.09, "O185": 0.08}}], "included_correction_for_periodic_images_eV": 0.05}, {"charge": "+2", "net_spin_moment_mu_B": 0, "atoms": [{"atom": "N196", "bonds_angstrom": {"Si107": 1.623, "Si102": 1.683, "La34": 3.009}, "bond_angles_degrees": [85.5, 133.7, 138.6], "iao_charge": -1.15}, {"atom": "N197", "bonds_angstrom": {"Si107": 1.611, "Si94": 1.687, "La5": 2.632}, "bond_angles_degrees": [99.4, 104.4, 128.5], "iao_charge": -1.12}, {"atom": "Si107", "bonds_angstrom": {"N197": 1.611, "N196": 1.623, "O185": 1.634}, "bond_angles_degrees": [118.6, 119.6, 120.7], "iao_charge": 1.53, "iao_charge_in_the_clean_stack": 1.77}, {"atom": "La1", "bonds_angstrom": {"O70": 2.136, "O167": 2.283, "O157": 2.449, "O126": 2.61, "O84": 2.69}, "iao_charge": 1.14, "iao_charge_in_the_clean_stack": 1.08}, {"atom": "La34", "bonds_angstrom": {"O190": 2.335, "O63": 2.388, "O62": 2.394, "O89": 2.486, "O45": 2.614, "N196": 3.009}, "iao_charge": 1.17, "iao_charge_in_the_clean_stack": 1.2}, {"atom": "La6", "bonds_angstrom": {"O76": 2.337, "O188": 2.378, "O53": 2.425, "O154": 2.466, "O39": 2.484, "O176": 2.993}, "iao_charge": 1.26, "iao_charge_in_the_clean_stack": 1.23}, {"atom": "O137", "bonds_angstrom": {"La29": 2.362, "La16": 2.385, "La22": 2.561}, "bond_angles_degrees": [90.3, 97.8, 147.0], "iao_charge": -0.77, "iao_charge_in_the_clean_stack": -0.79}, {"atom": "La10", "bonds_angstrom": {"O56": 2.3, "O86": 2.331, "O87": 2.335, "O75": 2.41, "O81": 2.715, "O178": 2.752}, "iao_charge": 1.09, "iao_charge_in_the_clean_stack": 1.1}], "distances_across_the_defect_angstrom": {"Si107–La1": 4.01, "La1–La34": 4.01, "Si107–La34": 4.29}, "new_bonds_angstrom": {"La5–N197": 2.63, "La6–O176": 2.99, "La8–O81": 2.94, "La19–O168": 2.63, "La20–O73": 2.53, "La31–O89": 2.74, "La34–O62": 2.39, "La34–N196": 3.01, "O89–O126": 1.46, "Si94–N197": 1.69, "Si102–N196": 1.68, "Si107–N196": 1.62, "Si107–N197": 1.61}, "broken_bonds_angstrom": {"La6–O137": 3.19, "La10–O195": 3.46, "La19–O177": 3.22, "La24–O62": 3.28}, "largest_move_of_a_host_atom_angstrom": {"within 5 Å": 1.01, "beyond": 0.45}, "localised_orbitals": [{"eV": -0.32, "spin": "both", "filling": 1.0, "share_on_the_near_atoms": 0.82, "largest_shares": {"N197": 0.31, "N196": 0.27}}, {"eV": 4.64, "spin": "both", "filling": 0.0, "share_on_the_near_atoms": 0.57, "largest_shares": {"La1": 0.13, "Si107": 0.1, "O185": 0.06, "O166": 0.05}}, {"eV": 5.33, "spin": "both", "filling": 0.0, "share_on_the_near_atoms": 0.37, "largest_shares": {"Si107": 0.09, "La1": 0.07, "La25": 0.03, "La3": 0.03}}], "included_correction_for_periodic_images_eV": -0.1}, {"charge": "+1", "net_spin_moment_mu_B": 1, "atoms": [{"atom": "N196", "bonds_angstrom": {"Si107": 1.62, "Si102": 1.681, "La34": 3.083}, "bond_angles_degrees": [84.8, 133.4, 136.4], "iao_charge": -1.16}, {"atom": "N197", "bonds_angstrom": {"Si107": 1.61, "Si94": 1.689, "La5": 2.643}, "bond_angles_degrees": [98.3, 105.8, 126.3], "iao_charge": -1.12}, {"atom": "Si107", "bonds_angstrom": {"N197": 1.61, "N196": 1.62, "O185": 1.641}, "bond_angles_degrees": [118.7, 119.0, 121.2], "iao_charge": 1.52, "iao_charge_in_the_clean_stack": 1.77}, {"atom": "La1", "bonds_angstrom": {"O70": 2.187, "O167": 2.296, "O126": 2.369, "O157": 2.482, "O84": 2.735}, "iao_charge": 1.12, "iao_charge_in_the_clean_stack": 1.08}, {"atom": "La34", "bonds_angstrom": {"O190": 2.351, "O89": 2.402, "O63": 2.429, "O62": 2.464, "O45": 2.623, "O126": 2.662, "N196": 3.083}, "iao_charge": 1.18, "iao_charge_in_the_clean_stack": 1.2}, {"atom": "O89", "bonds_angstrom": {"La34": 2.402, "La3": 2.433, "La20": 2.584, "La31": 2.62}, "bond_angles_degrees": [97.8, 100.2, 104.6, 111.9, 115.2, 126.7], "iao_charge": -0.57, "iao_charge_in_the_clean_stack": -0.66}, {"atom": "O126", "bonds_angstrom": {"La1": 2.369, "La20": 2.586, "La31": 2.656, "La34": 2.662}, "bond_angles_degrees": [95.9, 96.7, 96.8, 105.3, 106.7, 143.8], "iao_charge": -0.6, "iao_charge_in_the_clean_stack": -0.71}, {"atom": "La10", "bonds_angstrom": {"O56": 2.32, "O87": 2.331, "O86": 2.335, "O75": 2.429, "O81": 2.656, "O178": 2.742}, "iao_charge": 1.1, "iao_charge_in_the_clean_stack": 1.1}], "distances_across_the_defect_angstrom": {"Si107–La1": 3.89, "La1–La34": 4.0, "Si107–La34": 4.36}, "new_bonds_angstrom": {"La5–N197": 2.64, "La19–O168": 2.67, "La31–O89": 2.62, "La34–O62": 2.46, "La34–N196": 3.08, "Si94–N197": 1.69, "Si102–N196": 1.68, "Si107–N196": 1.62, "Si107–N197": 1.61}, "broken_bonds_angstrom": {"La10–O195": 3.44, "La19–O177": 3.23, "La24–O62": 3.23}, "largest_move_of_a_host_atom_angstrom": {"within 5 Å": 0.84, "beyond": 0.36}, "hirshfeld_spins": {"O89": 0.47, "O126": 0.46}, "hyperfine_couplings_MHz": [{"atom": "O126", "isotope": "O-17", "isotropic": -77.6, "principal_values": [-232.3, -0.6, 0.0]}, {"atom": "O89", "isotope": "O-17", "isotropic": -69.4, "principal_values": [-228.8, 9.7, 11.1]}, {"atom": "La1", "isotope": "La-139", "isotropic": 137.3, "principal_values": [117.2, 117.8, 176.9]}, {"atom": "La3", "isotope": "La-139", "isotropic": 84.7, "principal_values": [53.8, 54.3, 145.9]}], "localised_orbitals": [{"eV": -0.24, "spin": "up", "filling": 1.0, "share_on_the_near_atoms": 0.66, "largest_shares": {"N197": 0.23, "N196": 0.23, "O81": 0.04}}, {"eV": -0.24, "spin": "down", "filling": 1.0, "share_on_the_near_atoms": 0.63, "largest_shares": {"N197": 0.22, "N196": 0.22, "O81": 0.04}}, {"eV": 2.33, "spin": "down", "filling": 0.0, "share_on_the_near_atoms": 0.48, "largest_shares": {"O89": 0.42, "O126": 0.41}}, {"eV": 4.78, "spin": "up", "filling": 0.0, "largest_shares": {"La1": 0.11, "Si107": 0.1, "O185": 0.06, "N196": 0.05}}, {"eV": 4.79, "spin": "down", "filling": 0.0, "largest_shares": {"La1": 0.11, "Si107": 0.1, "O185": 0.06, "N196": 0.05}}], "included_correction_for_periodic_images_eV": -0.01}, {"charge": "0", "net_spin_moment_mu_B": 0, "atoms": [{"atom": "N196", "bonds_angstrom": {"Si107": 1.614, "Si102": 1.678, "La34": 3.197}, "bond_angles_degrees": [83.5, 132.3, 136.2], "iao_charge": -1.16}, {"atom": "N197", "bonds_angstrom": {"Si107": 1.608, "Si94": 1.69, "La5": 2.648}, "bond_angles_degrees": [97.6, 106.5, 125.6], "iao_charge": -1.12}, {"atom": "Si107", "bonds_angstrom": {"N197": 1.608, "N196": 1.614, "O185": 1.645}, "bond_angles_degrees": [118.0, 118.7, 122.2], "iao_charge": 1.51, "iao_charge_in_the_clean_stack": 1.77}, {"atom": "La1", "bonds_angstrom": {"O126": 2.213, "O70": 2.25, "O167": 2.323, "O157": 2.538, "O84": 2.805}, "iao_charge": 1.08, "iao_charge_in_the_clean_stack": 1.08}, {"atom": "La34", "bonds_angstrom": {"O89": 2.316, "O190": 2.389, "O63": 2.465, "O62": 2.555, "O45": 2.568, "O126": 2.661, "N196": 3.197}, "iao_charge": 1.17, "iao_charge_in_the_clean_stack": 1.2}, {"atom": "La10", "bonds_angstrom": {"O87": 2.29, "O56": 2.329, "O86": 2.355, "O75": 2.425, "O81": 2.641, "O178": 2.764}, "iao_charge": 1.1, "iao_charge_in_the_clean_stack": 1.1}, {"atom": "O195", "bonds_angstrom": {"La16": 2.325, "La3": 2.371, "La22": 2.377}, "bond_angles_degrees": [99.4, 106.8, 153.1], "iao_charge": -0.72, "iao_charge_in_the_clean_stack": -0.72}, {"atom": "La16", "bonds_angstrom": {"O76": 2.287, "O195": 2.325, "O47": 2.452, "O137": 2.455, "O55": 2.455}, "iao_charge": 1.09, "iao_charge_in_the_clean_stack": 1.1}], "distances_across_the_defect_angstrom": {"Si107–La1": 3.79, "La1–La34": 3.99, "Si107–La34": 4.45}, "new_bonds_angstrom": {"La5–N197": 2.65, "La8–O81": 3.08, "La19–O168": 2.67, "La31–O89": 2.52, "La34–O62": 2.55, "La34–N196": 3.2, "Si94–N197": 1.69, "Si102–N196": 1.68, "Si107–N196": 1.61, "Si107–N197": 1.61}, "broken_bonds_angstrom": {"La10–O195": 3.52, "La16–O87": 3.33, "La19–O177": 3.26, "La24–O62": 3.18, "La31–O85": 3.31}, "largest_move_of_a_host_atom_angstrom": {"within 5 Å": 0.91}, "localised_orbitals": [{"eV": -0.13, "spin": "both", "filling": 1.0, "share_on_the_near_atoms": 0.59, "largest_shares": {"N196": 0.21, "N197": 0.21, "O81": 0.05, "O73": 0.04}}, {"eV": 4.97, "spin": "both", "filling": 0.0, "share_on_the_near_atoms": 0.46, "largest_shares": {"Si107": 0.1, "La1": 0.08, "O185": 0.06, "N196": 0.04}}, {"eV": 5.47, "spin": "both", "filling": 0.0, "share_on_the_near_atoms": 0.59, "largest_shares": {"Si107": 0.19, "La1": 0.07, "N196": 0.06, "O185": 0.05}}], "included_correction_for_periodic_images_eV": 0.0, "near_atoms_angstrom": {"Si107": [0.27, 0.78], "N196": [-0.67, -0.88], "N197": [0.16, 1.82, 0.41], "O185": [1.87, -0.19, 1.32], "Si102": [-2.12, -1.45, 1.01], "Si94": [1.03, 2.7, -0.74], "La5": [-2.21, 1.96, -0.77], "O190": [-1.77, 0.6, -2.6], "O166": [2.16, 1.83, -1.54], "La1": [1.84, -2.52, -1.33], "O183": [-3.08, -0.25, 1.67], "La34": [-1.93, -1.78, -2.41], "O63": [-2.96, -2.1, -0.19], "O126": [0.63, -1.97, -3.1], "O54": [-0.13, 3.28, -1.77], "O46": [-1.81, -2.63, 2.1], "O136": [1.16, -1.15, 3.65], "O157": [1.29, -3.82, 0.78], "O151": [1.69, 4.07, -0.15], "O167": [3.96, -1.7], "O45": [-1.29, -4.24, -2.08], "O145": [1.37, 4.22, 2.95], "O70": [1.62, -4.64, -2.07], "O89": [-1.51, -2.49, -4.57], "O84": [3.76, -3.91, 0.17], "O62": [-4.31, -2.65, -2.7], "O178": [-1.43, -0.77, -7.02], "La3": [-3.1, -2.13, -6.18], "O47": [-2.62, -4.19, -7.23], "O81": [-0.41, 1.63, -9.14], "O195": [-4.15, -1.81, -8.28], "La10": [-1.11, -0.84, -9.77], "O87": [-1.31, -3.12, -9.85], "O55": [-5.42, 5.24, -7.56], "O56": [-3.08, 0.3, -10.26], "La16": [-4.37, -4.02, -8.94], "O75": [1.09, -0.82, -10.79], "La22": [-5.28, -0.49, -9.91], "O86": [-1.27, -1.01, -12.11], "O137": [5.09, -3.27, -10.71], "O76": [-3.39, -5.23, -10.62]}}, {"charge": "−1", "net_spin_moment_mu_B": 1, "atoms": [{"atom": "N196", "bonds_angstrom": {"Si107": 1.669, "Si102": 1.676, "La34": 2.795}, "bond_angles_degrees": [89.3, 122.8, 140.1], "iao_charge": -1.14}, {"atom": "N197", "bonds_angstrom": {"Si107": 1.653, "Si94": 1.669, "La5": 2.577}, "bond_angles_degrees": [98.7, 112.3, 122.8], "iao_charge": -1.13}, {"atom": "Si107", "bonds_angstrom": {"N197": 1.653, "N196": 1.669, "O185": 1.685, "La1": 3.318}, "bond_angles_degrees": [73.4, 84.4, 113.5, 116.0, 118.8, 146.7], "iao_charge": 1.21, "iao_charge_in_the_clean_stack": 1.77}, {"atom": "La1", "bonds_angstrom": {"O126": 2.234, "O70": 2.314, "O167": 2.324, "O157": 2.537, "O84": 2.828, "Si107": 3.318}, "iao_charge": 1.0, "iao_charge_in_the_clean_stack": 1.08}, {"atom": "La34", "bonds_angstrom": {"O89": 2.339, "O190": 2.38, "O63": 2.455, "O126": 2.546, "O45": 2.576, "N196": 2.795, "O62": 2.97}, "iao_charge": 1.16, "iao_charge_in_the_clean_stack": 1.2}, {"atom": "La16", "bonds_angstrom": {"O76": 2.287, "O195": 2.325, "O137": 2.443, "O47": 2.446, "O55": 2.448}, "iao_charge": 1.08, "iao_charge_in_the_clean_stack": 1.1}, {"atom": "O87", "bonds_angstrom": {"La35": 2.27, "La10": 2.331, "La32": 2.332}, "bond_angles_degrees": [107.4, 119.3, 128.3], "iao_charge": -0.69, "iao_charge_in_the_clean_stack": -0.69}, {"atom": "La31", "bonds_angstrom": {"O142": 2.348, "O45": 2.431, "O70": 2.501, "O158": 2.574, "O89": 2.59, "O126": 2.62}, "iao_charge_in_the_clean_stack": 1.21}], "distances_across_the_defect_angstrom": {"Si107–La1": 3.32, "La1–La34": 3.86, "Si107–La34": 3.96}, "new_bonds_angstrom": {"La1–Si107": 3.32, "La5–N197": 2.58, "La7–O166": 2.94, "La31–O89": 2.59, "La34–N196": 2.8, "Si94–N197": 1.67, "Si102–N196": 1.68, "Si107–N196": 1.67}, "broken_bonds_angstrom": {"La16–O87": 3.28, "La31–O85": 3.27}, "largest_move_of_a_host_atom_angstrom": {"within 5 Å": 0.81, "beyond": 0.26}, "hirshfeld_spins": {"Si107": 0.4, "La1": 0.15, "La25": 0.1, "N197": 0.07}, "hyperfine_couplings_MHz": [{"atom": "Si107", "isotope": "Si-29", "isotropic": -349.4, "principal_values": [-427.4, -310.7, -310.1]}, {"atom": "La1", "isotope": "La-139", "isotropic": 180.6, "principal_values": [151.2, 152.6, 238.1]}, {"atom": "O185", "isotope": "O-17", "isotropic": -104.4, "principal_values": [-122.6, -95.7, -94.8]}, {"atom": "La25", "isotope": "La-139", "isotropic": 94.7, "principal_values": [84.6, 85.4, 114.1]}], "localised_orbitals": [{"eV": 0.44, "spin": "up", "filling": 1.0, "share_on_the_near_atoms": 0.94, "largest_shares": {"N196": 0.3}}, {"eV": 0.5, "spin": "down", "filling": 1.0, "share_on_the_near_atoms": 0.95, "largest_shares": {"N197": 0.4, "N196": 0.3}}, {"eV": 2.24, "spin": "up", "filling": 1.0, "share_on_the_near_atoms": 0.89, "largest_shares": {"Si107": 0.4, "N197": 0.12, "La1": 0.09, "O185": 0.09}}, {"eV": 4.69, "spin": "down", "filling": 0.0, "share_on_the_near_atoms": 0.8, "largest_shares": {"Si107": 0.33, "La1": 0.12, "La25": 0.09, "O185": 0.08}}], "included_correction_for_periodic_images_eV": 0.06}, {"charge": "−2", "net_spin_moment_mu_B": 0, "atoms": [{"atom": "N196", "bonds_angstrom": {"Si102": 1.673, "Si107": 1.749, "La34": 2.655}, "bond_angles_degrees": [91.0, 125.1, 140.4], "iao_charge": -1.1}, {"atom": "N197", "bonds_angstrom": {"Si94": 1.652, "Si107": 1.707, "La5": 2.484}, "bond_angles_degrees": [99.8, 116.2, 120.9], "iao_charge": -1.11}, {"atom": "Si107", "bonds_angstrom": {"N197": 1.707, "O185": 1.721, "N196": 1.749, "La1": 3.138, "La25": 3.465}, "iao_charge": 0.92, "iao_charge_in_the_clean_stack": 1.77}, {"atom": "La1", "bonds_angstrom": {"O126": 2.236, "O167": 2.332, "O70": 2.406, "O157": 2.553, "O84": 2.887, "Si107": 3.138}, "iao_charge": 0.97, "iao_charge_in_the_clean_stack": 1.08}, {"atom": "La34", "bonds_angstrom": {"O190": 2.372, "O89": 2.372, "O63": 2.446, "O126": 2.587, "O45": 2.591, "N196": 2.655, "O62": 3.004}, "iao_charge": 1.14, "iao_charge_in_the_clean_stack": 1.2}, {"atom": "La16", "bonds_angstrom": {"O76": 2.29, "O195": 2.313, "O55": 2.423, "O47": 2.436, "O137": 2.452}, "iao_charge": 1.07, "iao_charge_in_the_clean_stack": 1.1}, {"atom": "O87", "bonds_angstrom": {"La35": 2.269, "La32": 2.324, "La10": 2.335}, "bond_angles_degrees": [107.2, 120.1, 129.4], "iao_charge": -0.69, "iao_charge_in_the_clean_stack": -0.69}, {"atom": "La31", "bonds_angstrom": {"O142": 2.352, "O45": 2.414, "O70": 2.458, "O126": 2.577, "O158": 2.615, "O89": 2.638}, "iao_charge": 1.18, "iao_charge_in_the_clean_stack": 1.21}], "distances_across_the_defect_angstrom": {"Si107–La1": 3.14, "La1–La34": 3.83, "Si107–La34": 3.93}, "new_bonds_angstrom": {"La1–Si107": 3.14, "La5–O183": 3.1, "La5–N197": 2.48, "La7–O166": 2.78, "La25–Si107": 3.47, "La31–O89": 2.64, "La34–N196": 2.66, "Si102–N196": 1.67, "Si107–N196": 1.75, "Si107–N197": 1.71}, "broken_bonds_angstrom": {"La16–O87": 3.36, "La31–O85": 3.24}, "largest_move_of_a_host_atom_angstrom": {"within 5 Å": 0.8, "beyond": 0.31}, "localised_orbitals": [{"eV": 0.26, "spin": "both", "filling": 1.0, "share_on_the_near_atoms": 0.58, "largest_shares": {"N196": 0.28, "O89": 0.1, "N197": 0.07, "O190": 0.05}}, {"eV": 0.51, "spin": "both", "filling": 1.0, "share_on_the_near_atoms": 0.92, "largest_shares": {"N196": 0.31, "N197": 0.28, "O190": 0.11}}, {"eV": 1.18, "spin": "both", "filling": 1.0, "share_on_the_near_atoms": 0.96, "largest_shares": {"N197": 0.44, "N196": 0.26}}, {"eV": 2.86, "spin": "both", "filling": 1.0, "share_on_the_near_atoms": 0.94, "largest_shares": {"Si107": 0.42, "N197": 0.11, "La1": 0.1, "La25": 0.09}}], "included_correction_for_periodic_images_eV": 0.25}], "higher_forms_with_the_passivant": {"charge +1": {"HSE06": [{"eV_higher": 0.06, "net_spin_moment_mu_B": 1, "new_bonds_angstrom": {"La1–N196": 3.19, "La5–O183": 3.14, "La5–N197": 2.56, "La19–O168": 2.64, "La20–O73": 2.69, "La25–O185": 3.13, "La31–O89": 2.63, "La34–O62": 2.58, "La34–N196": 2.86, "Si94–N197": 1.68, "Si102–N196": 1.7, "Si107–O166": 1.8, "Si107–N196": 1.68, "Si107–N197": 1.69}, "broken_bonds_angstrom": {"La4–O166": 3.36, "La10–O195": 3.51, "La23–O81": 3.18}}], "r²SCAN": [{"net_spin_moment_mu_B": 1, "new_bonds_angstrom": {"La1–O185": 2.78, "La1–N196": 2.86, "La5–O78": 2.9, "La5–N197": 2.64, "La25–O185": 2.54, "La31–O89": 2.71, "La34–N196": 2.72, "Si94–N197": 1.71, "Si102–N196": 1.72, "Si107–O190": 1.62, "Si107–N197": 1.63}, "broken_bonds_angstrom": {"La19–O177": 3.19, "Si107–O185": 3.51}}]}, "charge 0": {"HSE06": [{"eV_higher": 0.07, "net_spin_moment_mu_B": 0, "new_bonds_angstrom": {"La1–N196": 3.15, "La4–O54": 3.13, "La5–O183": 3.11, "La5–N197": 2.55, "La25–O185": 3.15, "La31–O89": 2.63, "La34–N196": 2.82, "Si94–N197": 1.69, "Si102–N196": 1.7, "Si107–O166": 1.8, "Si107–N196": 1.68, "Si107–N197": 1.69}, "broken_bonds_angstrom": {"La4–O166": 3.32, "La12–O74": 3.3}}], "r²SCAN": [{"eV_higher": 0.36, "net_spin_moment_mu_B": 0, "new_bonds_angstrom": {"La5–N196": 2.9, "La7–O166": 2.6, "La25–N197": 2.82, "La31–O89": 2.49, "Si94–N197": 1.68, "Si102–N196": 1.69, "Si107–N196": 1.62, "Si107–N197": 1.61}, "broken_bonds_angstrom": {"La31–O85": 3.28}}, {"eV_higher": 0.55, "net_spin_moment_mu_B": 0, "new_bonds_angstrom": {"La1–O185": 2.87, "La1–N196": 2.86, "La5–O78": 2.94, "La5–N197": 2.63, "La25–O185": 2.51, "La31–O89": 2.74, "La34–N196": 2.75, "Si94–N197": 1.71, "Si102–N196": 1.71, "Si107–O190": 1.62, "Si107–N196": 1.64, "Si107–N197": 1.63}, "broken_bonds_angstrom": {"Si107–O185": 3.5}}]}, "charge −1": {"r²SCAN": [{"eV_higher": 0.38, "net_spin_moment_mu_B": 1, "new_bonds_angstrom": {"La1–O185": 3.02, "La5–N196": 3.19, "La7–O166": 2.5, "La25–N197": 2.65, "La31–O89": 2.53, "La34–N196": 2.89, "Si94–N197": 1.67, "Si102–N196": 1.69, "Si107–N196": 1.7, "Si107–N197": 1.68}, "broken_bonds_angstrom": {"La20–O73": 3.37, "La31–O85": 3.35}}, {"eV_higher": 0.45, "net_spin_moment_mu_B": 1, "new_bonds_angstrom": {"La1–Si107": 3.34, "La5–N196": 2.71, "La7–O166": 2.5, "La25–N197": 2.69, "La31–O89": 2.58, "Si94–N197": 1.66, "Si102–N196": 1.68, "Si107–N196": 1.67, "Si107–N197": 1.66}, "broken_bonds_angstrom": {"La20–O73": 3.36, "La31–O85": 3.2}}]}}, "charges_tried_and_not_held_with_the_passivant": {"HSE06": {"+4": "the charge or a change of bonds went elsewhere in the stack"}, "r²SCAN": {"+4": "a hole lay in the stack's own filled states, wholly or in part", "+3": "the charge or a change of bonds went elsewhere in the stack", "−3": "an electron lay in the stack's own empty states, wholly or in part", "−4": "an electron lay in the stack's own empty states, wholly or in part"}}, "run_times": ["r²SCAN relaxation in our DFT code, 30 runs (194 to 195 atoms): 94 to 1,774 s each on 16 vCPUs (AMD EPYC, AMD EPYC 9755, Intel Xeon).", "search of the defect's forms with the learned potential PET-MAD, 4 runs (194 atoms): 152 to 260 s each on 16 vCPUs (Intel Xeon).", "r²SCAN single point with a search for lower states in our DFT code, 4 runs (194 to 195 atoms): 114 to 446 s each on 16 vCPUs (AMD EPYC, Intel Xeon).", "r²SCAN rough single points on the proposed forms in our DFT code, 7 runs (194 atoms): 63 to 204 s each on 16 vCPUs (AMD EPYC, AMD EPYC 9755, Intel Xeon 6975P-C).", "relaxations with a learned potential, and not DFT, 16 runs (194 atoms): 8 to 22 s each on one shared H100.", "HSE06 relaxation in our DFT code, 8 runs (194 to 195 atoms): 438 to 4,855 s each on 16 vCPUs (AMD EPYC, Intel Xeon).", "HSE06 single point with a search for lower states in our DFT code (195 atoms): 28 s on one H200.", "HSE06 single point with a search for lower states in our DFT code, 3 runs (194 atoms): 444 to 678 s each on 32 vCPUs (AMD EPYC).", "HISS single point with a search for lower states in our DFT code, 3 runs (194 atoms): 449 to 747 s each on 32 vCPUs (AMD EPYC, Intel Xeon).", "HISS single point with a search for lower states in our DFT code (195 atoms): 43 s on one H200.", "TASK single point with a search for lower states in our DFT code, 4 runs (194 to 195 atoms): 116 to 466 s each on 16 vCPUs (AMD EPYC, Intel Xeon).", "r²SCAN relaxation in our DFT code, 49 runs (194 to 195 atoms): 13 to 40 s each on one H100.", "r²SCAN single point with a search for lower states in our DFT code, 5 runs (194 atoms): 12 to 17 s each on one H100.", "HSE06 relaxation in our DFT code, 10 runs (194 atoms): 23 to 83 s each on one H100.", "HSE06 single point with a search for lower states in our DFT code, 6 runs (194 atoms): 30 to 49 s each on one H100.", "HISS single point with a search for lower states in our DFT code, 6 runs (194 atoms): 44 to 64 s each on one H100.", "TASK single point with a search for lower states in our DFT code, 6 runs (194 atoms): 12 to 15 s each on one H100."]}